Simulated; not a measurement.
{"formula": "C14H16N2O5S", "space_group": "P-1", "property": "band gap", "method": {"name": "HSE06, without phonons or spin–orbit coupling, but for the values that name the coupling", "program": "dft", "known_error": ""}, "notes": ["Coordinates of k are in the reciprocal axes of the conventional cell."], "structure": {"cell": {"a": 6.72, "b": 10.17, "c": 10.719, "alpha": 77.41, "beta": 86.84, "gamma": 89.22}, "sites": [["C", "2i", 0.0177, 0.3307, 0.3905], ["C", "2i", 0.1656, 0.289, 0.0106], ["C", "2i", 0.1854, 0.5717, 0.2556], ["C", "2i", 0.18, 0.9967, 0.7321], ["C", "2i", 0.2185, 0.1308, 0.6796], ["C", "2i", 0.284, 0.6827, 0.1791], ["C", "2i", 0.2858, 0.4501, 0.2651], ["C", "2i", 0.2883, 0.9118, 0.0745], ["C", "2i", 0.3319, 0.9003, 0.7332], ["C", "2i", 0.4072, 0.1719, 0.6241], ["C", "2i", 0.4434, 0.3147, 0.5688], ["C", "2i", 0.4429, 0.9249, 0.3767], ["C", "2i", 0.4542, 0.4451, 0.86], ["C", "2i", 0.4785, 0.0591, 0.3219], ["H", "2i", 0.0193, 0.3846, 0.468], ["H", "2i", 0.0173, 0.7749, 0.5711], ["H", "2i", 0.0185, 0.2902, 0.0587], ["H", "2i", 0.0386, 0.5811, 0.299], ["H", "2i", 0.0336, 0.9635, 0.7737], ["H", "2i", 0.0905, 0.6257, 0.6788], ["H", "2i", 0.1022, 0.2051, 0.6809], ["H", "2i", 0.1647, 0.2262, 0.9403], ["H", "2i", 0.1853, 0.9961, 0.068], ["H", "2i", 0.277, 0.2528, 0.0803], ["H", "2i", 0.2969, 0.8937, 0.42], ["H", "2i", 0.3147, 0.886, 0.9816], ["H", "2i", 0.37, 0.5581, 0.5312], ["H", "2i", 0.3979, 0.7069, 0.7821], ["H", "2i", 0.3626, 0.1341, 0.3224], ["H", "2i", 0.4289, 0.9356, 0.1105], ["O", "2i", 0.1914, 0.8018, 0.1631], ["O", "2i", 0.213, 0.3316, 0.329], ["O", "2i", 0.2878, 0.773, 0.7901], ["O", "2i", 0.3237, 0.4043, 0.5849], ["O", "2i", 0.3871, 0.659, 0.4993], ["N", "2i", 0.4627, 0.6763, 0.1215], ["N", "2i", 0.467, 0.4402, 0.209], ["S", "2i", 0.2175, 0.4609, 0.9316]], "relaxed_in": "r²SCAN+rVV10", "starting_structure": "a measured one from the Crystallography Open Database"}, "values": {"band_gap_eV": 3.94, "gap_type": "indirect", "valence_top_at": "zone-boundary point k = (0, 0.5, 0)", "conduction_bottom_at": "zone-boundary point k = (0.5, 0, 0)", "least_direct_gap_eV": 4.01, "least_direct_gap_at": "Γ", "band_gap_with_spin_orbit_eV": 3.94}, "ground_state": {"method": "r²SCAN+rVV10", "program": "dft", "energy_above_hull_meV_per_atom": 204, "band_gap_eV": 3.16, "magnetic_order": "none"}, "notes_on_the_results": {"notes": ["Spin–orbit coupling doesn't change the gap in r²SCAN on this structure, and so is taken not to change HSE06's."]}, "run_times": {"this_property": ["HSE06 single point with band energies (76 atoms, 8 k-points, bands at 4 k-points): 48 s on 32 vCPUs (Intel Xeon).", "r²SCAN single point, 2 runs (76 atoms): 22 s (18 k-points) and 29 s (54 k-points) on 16 vCPUs (Intel Xeon).", "r²SCAN single point with band energies, 2 runs (76 atoms, 18 k-points): 42 s (bands at 59 k-points) and 63 s (bands at 70 k-points) on 16 vCPUs (Intel Xeon).", "r²SCAN+SOC single point with band energies (76 atoms, 18 k-points, with a search for the band edges over many further k-points): 52 s on 16 vCPUs (Intel Xeon).", "Together these used 81 vCPU-minutes.", "Of these, the runs added for a study of the band edges with spin–orbit coupling (methods run: r²SCAN, r²SCAN+SOC) used 55 vCPU-minutes.", "A calculation may also rest on runs that weren't added for it."]}}